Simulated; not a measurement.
{"material": "amorphous SiO₂/largely crystalline HfO₂ with an oxide layer of 75% Eu and 25% La", "family": "dipole layers between amorphous silica and largely crystalline hafnia", "design": {"dopant": "Eu", "codopant": "La", "share": 25}, "added_cations_1e14_per_cm2": {"Eu": 5.44, "La": 1.81}, "method": "Learned potentials made this structure. NEP89 quenched the two films, and PET-MAD relaxed them, and then, with every mass set to 25 u, melted the middle of the stack at 5000 K, held it at 3200 K for 4.5 ps, cooled it to 1400 K in 9 ps and then to 100 K, and relaxed it. r²SCAN in VASP at 420 eV (PAW, Γ point, dipole correction) then relaxed it for up to 12 steps, towards 0.12 eV/Å. Atoms tagged 0 stayed where the potentials put them, and those tagged 2 moved as one body. A threshold shift is the vacuum step of a blank, which is the same stack with a layer of HfO₂, less this stack's. The learned potential is poor for open 4f shells, so it melted Y in place of Eu, and only the DFT relaxation tells the two apart. There Eu is trivalent, with its 4f electrons held in the core, so their levels are left out of the gap. Our DFT code has no PAW file of Eu, Gd or Yb with 4f in the core, so VASP calculated these cells. The undoped ones are our DFT code's.", "check_against_measurements": "This method missed its check: for six elements, differences between mean shifts were 0.32 V off, where 0.25 was allowed and predicting no change gives 0.44. That supports a large change's direction, and not its size. The other quantities are unchecked. No measured shift was compared for Eu.", "limits": "There is no silicon channel, gate metal or fixed charge, and the layer was put at the interface by hand. The potentials have no explicit long-range electrostatics. PET-MAD's energies favour large dipoles more than r²SCAN's do, so it probably exaggerates differences between layers. The slab's free faces can set its gap. The melt's height is fixed by an assumed volume for each oxide, which the added thickness mostly repeats.", "note": "This is one small glass. Its step scatters from glass to glass by 0.6 to 1.2 V, depending on the layer, so only the mean of many is a prediction. A state's shares are of its weight inside VASP's PAW spheres, and another division would give other shares.", "zero_of_the_shifts": "The blank only adds HfO₂ to HfO₂, which should shift nothing, yet its vacuum step lies 0.26 ± 0.05 V from that of the stack with no layer, for an unknown cause. So the zero of these shifts is unsure by about that much, and those from the blank were mostly more negative than the measured ones.", "threshold_shift_of_all_cells_V": {"mean": -0.453, "standard_error": 0.068, "cells": 128, "mean_from_the_stack_with_no_layer": -0.188}, "r2SCAN": {"vacuum_step_hafnia_less_silica_eV": -0.992, "slab_gap_eV": 3.924, "highest_filled_state_shares": {"Si": 0.0, "O": 0.89, "Hf": 0.1, "Eu": 0.02, "La": 0.0}, "lowest_empty_state_shares": {"Si": 0.01, "O": 0.21, "Hf": 0.57, "Eu": 0.15, "La": 0.06}, "threshold_shift_V": -1.41, "largest_force_left_eV_per_angstrom": 0.132, "dopants": {"Eu": {"effective_coordination_number": 5.77, "oxygen_bond_angstrom": 2.32, "share_of_its_oxygens_on_Si": 0.23, "share_of_its_oxygens_on_Hf": 0.77}, "La": {"effective_coordination_number": 5.52, "oxygen_bond_angstrom": 2.449, "share_of_its_oxygens_on_Si": 0.45, "share_of_its_oxygens_on_Hf": 0.55}}, "Si_O_Si_bridges": 43, "oxygens_on_one_Si": 10, "O_O_bonds": 0}, "structure_from_the_learned_potentials": {"cell_angstrom": [10.5, 10.5, 29.0], "elements": "Si O O O O O Si Si Si O O Si O O O O Si O Si O O Si Si O O O Si O O Si O O Si Si O Si O Si O O Si Si Si O O O O O Si O O O O O O O O O Si O O O Si O Si O Si O O O Si O Hf Hf Hf O O O O O O O O O O O O Hf Hf Hf O O Hf Hf Hf O Hf Hf O Hf Hf O O O O O Hf O O O Hf Hf O Hf O O O Hf O Hf O O O O O O O O Hf O O O O O O Hf Hf Hf O Hf O O O O O Eu La Eu O O O Eu O O Eu O La O O Eu O Eu O O", "tags": "11100010111010010101100000010100011110001100100101010010101101101001010122221122211221111112112221212121112211112111221221111222221221212221112211111111111111111111", "positions_angstrom": [[9.57, 5.069, 11.257], [9.063, 5.155, 9.726], [4.69, 10.174, 9.858], [1.648, 9.165, 5.476], [3.771, 7.743, 5.099], [7.476, 1.032, 5.74], [3.602, 2.445, 12.277], [8.667, 5.42, 8.153], [9.662, 3.661, 13.796], [6.142, 10.026, 12.604], [0.694, 4.053, 14.059], [5.131, 8.196, 5.886], [0.126, 8.487, 11.198], [7.151, 5.95, 8.033], [3.136, 3.356, 7.042], [3.9, 8.816, 12.055], [9.757, 3.975, 6.13], [6.461, 4.348, 10.268], [4.71, 3.02, 7.014], [4.722, 2.864, 11.207], [1.998, 4.292, 9.21], [0.182, 9.459, 6.092], [2.316, 7.725, 5.795], [6.136, 0.165, 7.762], [9.752, 8.157, 5.755], [8.655, 4.036, 7.319], [6.038, 0.501, 6.202], [2.163, 9.819, 10.353], [9.465, 2.635, 5.325], [2.02, 4.341, 10.818], [4.958, 1.707, 6.076], [1.26, 6.576, 5.376], [10.224, 6.617, 5.94], [3.609, 9.174, 10.501], [3.753, 3.204, 13.688], [5.817, 2.915, 10.011], [9.207, 3.769, 12.207], [5.891, 5.716, 7.044], [1.317, 1.88, 8.343], [0.708, 3.971, 6.847], [6.208, 0.091, 9.398], [4.553, 10.028, 12.962], [0.189, 0.71, 8.502], [9.818, 6.382, 7.512], [6.51, 7.486, 11.8], [0.458, 9.828, 7.668], [9.933, 0.17, 5.377], [6.664, 1.519, 10.037], [9.016, 1.282, 6.093], [2.186, 2.882, 11.543], [6.062, 6.858, 5.87], [10.413, 0.414, 10.063], [9.345, 1.273, 7.714], [4.539, 5.926, 7.935], [3.753, 7.668, 9.791], [2.402, 7.455, 7.405], [9.131, 6.402, 12.102], [9.585, 5.311, 5.202], [0.741, 10.011, 11.152], [3.148, 5.318, 11.39], [4.741, 8.423, 7.456], [2.563, 7.29, 15.494], [9.792, 7.876, 12.439], [5.104, 2.772, 8.558], [7.088, 8.978, 11.756], [5.697, 9.625, 5.379], [1.774, 3.389, 7.912], [0.678, 5.097, 11.282], [5.662, 4.224, 6.444], [3.757, 0.855, 12.487], [3.788, 7.325, 8.212], [7.176, 9.515, 10.191], [4.29, 4.585, 23.462], [7.791, 9.838, 23.48], [6.04, 1.921, 22.365], [7.79, 0.806, 22.087], [2.427, 7.324, 20.246], [9.524, 7.815, 20.146], [6.042, 8.543, 23.849], [4.292, 3.332, 21.877], [7.794, 8.587, 21.894], [0.571, 5.786, 16.232], [9.751, 9.57, 15.789], [6.038, 5.732, 23.894], [6.037, 0.486, 23.901], [6.143, 8.268, 15.765], [6.185, 2.024, 19.942], [0.639, 3.197, 19.75], [0.942, 8.478, 19.772], [4.413, 3.491, 19.706], [3.521, 4.944, 18.854], [4.29, 0.805, 22.08], [7.538, 8.651, 19.789], [2.455, 5.98, 17.537], [4.29, 9.839, 23.476], [0.79, 0.806, 22.08], [0.79, 4.586, 23.467], [3.935, 8.716, 16.13], [4.293, 8.585, 21.893], [7.694, 3.178, 16.012], [7.789, 4.585, 23.465], [6.441, 1.703, 16.507], [2.54, 0.489, 23.898], [9.535, 2.291, 14.818], [2.113, 9.984, 19.277], [8.492, 3.809, 17.671], [2.542, 7.175, 22.374], [9.537, 3.293, 23.84], [6.108, 7.384, 20.275], [0.968, 4.645, 18.363], [5.949, 0.757, 18.361], [7.877, 3.585, 19.806], [9.543, 8.545, 23.85], [7.926, 8.778, 16.552], [2.934, 4.552, 16.131], [6.168, 4.515, 19.685], [7.791, 6.06, 22.082], [9.54, 1.924, 22.369], [4.233, 9.823, 14.494], [9.542, 7.176, 22.375], [2.542, 5.734, 23.895], [0.784, 7.56, 17.954], [9.458, 2.138, 20.232], [9.446, 4.777, 19.953], [2.52, 2.459, 20.244], [2.542, 3.294, 23.832], [0.786, 3.333, 21.883], [9.542, 0.488, 23.901], [2.54, 1.922, 22.363], [7.79, 3.333, 21.88], [8.927, 7.133, 15.916], [9.54, 5.734, 23.895], [0.792, 6.058, 22.081], [7.84, 7.542, 18.139], [0.791, 8.584, 21.893], [0.438, 7.78, 15.758], [0.79, 9.84, 23.476], [6.041, 7.176, 22.373], [6.039, 3.291, 23.834], [2.456, 0.778, 17.74], [4.378, 10.096, 17.621], [6.124, 4.302, 15.7], [4.292, 6.058, 22.076], [2.54, 8.546, 23.847], [0.865, 1.98, 18.076], [4.357, 2.91, 15.809], [2.66, 5.533, 13.824], [0.672, 0.457, 14.758], [3.882, 7.424, 17.719], [8.494, 8.875, 12.621], [2.237, 1.794, 15.848], [9.53, 6.024, 18.129], [0.263, 7.722, 13.731], [1.988, 9.727, 16.32], [5.225, 5.887, 11.177], [4.158, 2.127, 18.051], [6.838, 6.301, 14.416], [5.909, 9.906, 19.848], [0.788, 0.108, 12.642], [4.28, 8.468, 19.613], [7.682, 10.128, 18.082], [0.886, 3.538, 16.348], [8.488, 4.502, 14.566], [4.942, 5.856, 13.37]]}, "structure_after_r2SCAN": {"cell_angstrom": [10.5, 10.5, 29.0], "elements": "Si O O O O O Si Si Si O O Si O O O O Si O Si O O Si Si O O O Si O O Si O O Si Si O Si O Si O O Si Si Si O O O O O Si O O O O O O O O O Si O O O Si O Si O Si O O O Si O Hf Hf Hf O O O O O O O O O O O O Hf Hf Hf O O Hf Hf Hf O Hf Hf O Hf Hf O O O O O Hf O O O Hf Hf O Hf O O O Hf O Hf O O O O O O O O Hf O O O O O O Hf Hf Hf O Hf O O O O O Eu La Eu O O O Eu O O Eu O La O O Eu O Eu O O", "tags": "11100010111010010101100000010100011110001100100101010010101101101001010122221122211221111112112221212121112211112111221221111222221221212221112211111111111111111111", "positions_angstrom": [[9.476, 5.074, 11.236], [9.07, 5.172, 9.694], [4.618, 10.165, 9.792], [1.648, 9.165, 5.476], [3.771, 7.743, 5.099], [7.476, 1.032, 5.74], [3.547, 2.526, 12.146], [8.667, 5.42, 8.153], [9.524, 3.651, 13.699], [6.087, 10.056, 12.572], [0.571, 3.996, 13.934], [5.131, 8.196, 5.886], [0.024, 8.453, 11.097], [7.151, 5.95, 8.033], [3.136, 3.356, 7.042], [3.822, 8.886, 12.038], [9.757, 3.975, 6.13], [6.596, 4.313, 10.209], [4.71, 3.02, 7.014], [4.706, 3.111, 11.168], [1.924, 4.374, 9.154], [0.182, 9.459, 6.092], [2.316, 7.725, 5.795], [6.136, 0.165, 7.762], [9.752, 8.157, 5.755], [8.655, 4.036, 7.319], [6.038, 0.501, 6.202], [2.091, 9.737, 10.242], [9.465, 2.635, 5.325], [1.929, 4.405, 10.758], [4.958, 1.707, 6.076], [1.26, 6.576, 5.376], [10.224, 6.617, 5.94], [3.557, 9.167, 10.465], [3.603, 3.226, 13.581], [5.845, 2.932, 9.996], [9.053, 3.756, 12.123], [5.891, 5.716, 7.044], [1.317, 1.88, 8.343], [0.708, 3.971, 6.847], [6.149, 0.071, 9.392], [4.49, 10.129, 12.892], [0.189, 0.71, 8.502], [9.818, 6.382, 7.512], [6.418, 7.487, 11.83], [0.458, 9.828, 7.668], [9.933, 0.17, 5.377], [6.573, 1.481, 10.094], [9.016, 1.282, 6.093], [2.147, 2.909, 11.377], [6.062, 6.858, 5.87], [10.358, 0.409, 10.04], [9.345, 1.273, 7.714], [4.539, 5.926, 7.935], [3.756, 7.657, 9.787], [2.402, 7.455, 7.405], [9.031, 6.41, 12.066], [9.585, 5.311, 5.202], [0.692, 9.952, 11.066], [3.025, 5.41, 11.33], [4.741, 8.423, 7.456], [2.448, 7.421, 15.27], [9.701, 7.884, 12.369], [5.104, 2.772, 8.558], [7.005, 8.972, 11.742], [5.697, 9.625, 5.379], [1.774, 3.389, 7.912], [0.583, 5.088, 11.297], [5.662, 4.224, 6.444], [3.803, 0.945, 12.25], [3.788, 7.325, 8.212], [7.099, 9.472, 10.166], [4.129, 4.638, 23.291], [7.629, 9.891, 23.31], [5.879, 1.974, 22.195], [7.629, 0.859, 21.917], [2.237, 7.356, 20.081], [9.358, 7.829, 19.964], [5.881, 8.597, 23.679], [4.13, 3.386, 21.706], [7.633, 8.64, 21.724], [0.493, 5.868, 16.078], [9.628, 9.626, 15.702], [5.877, 5.786, 23.724], [5.876, 0.54, 23.731], [6.001, 8.35, 15.603], [6.023, 2.052, 19.851], [0.5, 3.231, 19.609], [0.771, 8.522, 19.629], [4.287, 3.525, 19.566], [3.363, 4.973, 18.754], [4.129, 0.858, 21.909], [7.383, 8.687, 19.629], [2.326, 6.018, 17.446], [4.128, 9.893, 23.306], [0.629, 0.86, 21.91], [0.629, 4.64, 23.297], [3.811, 8.783, 15.969], [4.131, 8.638, 21.723], [7.603, 3.148, 15.885], [7.628, 4.638, 23.295], [6.329, 1.722, 16.411], [2.379, 0.543, 23.727], [9.335, 2.271, 14.679], [1.932, 10.007, 19.106], [8.436, 3.762, 17.519], [2.381, 7.228, 22.204], [9.376, 3.346, 23.67], [5.97, 7.423, 20.118], [0.83, 4.71, 18.264], [5.801, 0.798, 18.25], [7.748, 3.577, 19.639], [9.382, 8.599, 23.68], [7.786, 8.86, 16.4], [2.814, 4.623, 16.04], [6.046, 4.497, 19.373], [7.63, 6.114, 21.911], [9.378, 1.977, 22.199], [4.112, 10.054, 14.426], [9.38, 7.23, 22.205], [2.381, 5.787, 23.724], [0.668, 7.615, 17.814], [9.322, 2.163, 20.08], [9.273, 4.784, 19.831], [2.367, 2.489, 20.095], [2.38, 3.347, 23.662], [0.624, 3.386, 21.713], [9.38, 0.542, 23.731], [2.379, 1.976, 22.193], [7.628, 3.387, 21.71], [8.8, 7.225, 15.773], [9.379, 5.787, 23.725], [0.631, 6.111, 21.91], [7.634, 7.616, 17.96], [0.629, 8.637, 21.723], [0.337, 7.855, 15.662], [0.629, 9.893, 23.306], [5.88, 7.229, 22.203], [5.878, 3.345, 23.664], [2.33, 0.822, 17.623], [4.24, 10.137, 17.487], [6.072, 4.315, 15.598], [4.13, 6.112, 21.906], [2.379, 8.599, 23.677], [0.728, 2.002, 17.976], [4.253, 2.932, 15.701], [2.499, 5.597, 13.745], [0.57, 0.501, 14.636], [3.768, 7.437, 17.497], [8.431, 8.906, 12.565], [2.126, 1.828, 15.777], [9.346, 6.083, 17.997], [0.187, 7.77, 13.64], [1.86, 9.756, 16.223], [5.182, 5.798, 11.136], [4.03, 2.142, 17.962], [6.72, 6.312, 14.369], [5.792, 9.961, 19.718], [0.804, 0.068, 12.532], [4.115, 8.524, 19.422], [7.533, 10.18, 17.939], [0.706, 3.58, 16.249], [8.429, 4.543, 14.513], [4.819, 5.821, 13.334]]}, "run_times": ["melt and quench of 2 cells with the learned potential PET-MAD, 64 runs (164 atoms): 1,841 to 7,386 s each on 4 vCPUs (AMD EPYC, Intel Xeon).", "r²SCAN relaxation in VASP, 128 runs (164 atoms): 1,684 to 7,032 s each on 16 vCPUs (AMD EPYC, Intel Xeon).", "HSE06 single point in VASP, 4 runs (164 atoms): 1,469 to 5,395 s each on 16 vCPUs (AMD EPYC, Intel Xeon)."]}